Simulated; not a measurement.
{"formula": "ZrNiRu2B", "space_group": "P4/mmm", "property": "magnetic moments under pressure", "method": {"name": "r²SCAN, from cells of slightly less and more volume with the shape and atoms relaxed, at 0 K", "program": "dft", "known_error": "In our tests of r²SCAN on three strongly magnetic metals, the net moment's fall with pressure was within 12% of the measured one in two of them, but three times too small in YFe₂, and in 29 crystals whose d ln m/d ln V was 1 or more, another meta-GGA found no magnetic order in half, and typically differed by a factor of two in the rest."}, "caution": "The crystal's structure or ground state is in some doubt; see the notes after the results.", "structure": {"cell": {"a": 4.136, "c": 3.844}, "sites": [["Zr", "1a", 0, 0, 0], ["Ni", "1c", 0.5, 0.5, 0], ["Ru", "2e", 0, 0.5, 0.5], ["B", "1d", 0.5, 0.5, 0.5]], "relaxed_in": "r²SCAN", "starting_structure": "a calculated one from the Alexandria database"}, "values": {"log_moment_slope_with_log_volume": 1.2, "hydrostatic_bulk_modulus_GPa": 232}, "ground_state": {"method": "r²SCAN", "program": "dft", "energy_above_hull_meV_per_atom": 25, "magnetic_order": "ferromagnetic"}, "notes_on_the_results": {"notes": ["With 2% less and more volume (steps of 0.02 in ln V), and the shape and atoms relaxed, in the same magnetic order, the pressure changes by +4.85 and −4.44 GPa, which is a bulk modulus of 232 GPa. Each 1% of volume changes a by 0.32% and c by 0.36%.", "The integral of the spin density's size, which is 0.29 μB per atom, changes by −2.33% when squeezed and by +2.47% when stretched, so d ln m/d ln V is 1.20. The net moment changes by −0.008 and +0.008 μB per formula unit.", "The remaining notes are on the crystal's structure and ground state.", "DFT often gives a metal weak moments that the real one lacks, so this one's may not be real."]}, "run_times": {"this_property": ["r²SCAN relaxation in a fixed cell, 5 runs (5 atoms, 1,296 k-points, spin-polarised, 1 step): 6 to 17 s each on 16 vCPUs, summing to 49 s."]}}